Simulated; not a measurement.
{"formula": "ZrNiGe", "space_group": "Pnma", "property": "band gap", "method": {"name": "HSE06, without phonons or spin–orbit coupling", "program": "dft", "known_error": "In our tests HSE06 closed several narrow gaps, of up to 0.3 eV, and an optical one of 0.75 eV. A zero can also be false where the real crystal has a lower symmetry."}, "values": {"band_gap_eV": 0.0}, "structure": {"cell": {"a": 6.56, "b": 3.879, "c": 7.328}, "sites": [["Zr", "4c", 0.0165, 0.25, 0.1914], ["Ni", "4c", 0.1395, 0.25, 0.5625], ["Ge", "4c", 0.2676, 0.25, 0.8873]], "relaxed_in": "r²SCAN", "starting_structure": "a calculated one from the Materials Project"}, "ground_state": {"method": "r²SCAN", "program": "dft", "energy_above_hull_meV_per_atom": 33, "band_gap_eV": 0.0, "magnetic_order": "none"}, "notes_on_the_results": {"notes": ["The valence and conduction bands overlap, by at least 0.34 eV.", "The remaining notes are on the crystal's structure and ground state.", "The crystal lies 33 meV per atom above another structure of this formula, one built by analogy with a form of ZrNiSn, in space group F-43m."]}, "run_times": {"this_property": ["HSE06 single point with band energies (12 atoms, 108 k-points, bands at 8 k-points): 2.5 min on 16 vCPUs (AMD EPYC)."]}}